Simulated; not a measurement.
{"property": "capture of carriers at a defect's level", "host": "Hf₀.₅Zr₀.₅O₂ in hafnia's polar orthorhombic form, with Hf and Zr in alternate (001) planes", "formula": "HfZrO4", "space_group": "Pc", "defect": "Sc on a site of Hf next to Ti on a site of Hf", "symbol": "Sc_Hf–Ti_Hf", "level": "(+1/0)", "series": ["Capture at the levels of Sc_Hf–Ti_Hf in Hf₀.₅Zr₀.₅O₂ in hafnia's polar orthorhombic form, with Hf and Zr in alternate (001) planes", "Capture at the (+1/0) level of Sc_Hf in Hf₀.₅Zr₀.₅O₂ in hafnia's polar orthorhombic form, with Hf and Zr in alternate (001) planes, alone and with a neighbouring defect", "Capture at the (+1/0) level of Ti_Hf in Hf₀.₅Zr₀.₅O₂ in hafnia's polar orthorhombic form, with Hf and Zr in alternate (001) planes, alone and with a neighbouring defect"], "method": "Every value is calculated by DFT, and not measured, in our plane-wave PAW DFT code. Each is under its method's name: the screened hybrid HSE06; DD-r²SCAN, which is r²SCAN with a share of 1/ε∞ = 0.205 of unscreened exact exchange; the middle-range hybrid HISS; or plain r²SCAN, whose gap is too narrow. The cell has 144 sites, on r²SCAN's lattice, with one mean-value k-point and smooth cutoffs centred on 510 eV (HSE06 and HISS) and 540 eV (DD-r²SCAN and r²SCAN). Each charge's start came from a search of many sites, shapes and spins in r²SCAN and HSE06, on an earlier build. HSE06 relaxed those starts. To find two states that a downhill path joins, one charge's structure is then given the other charge and relaxed. Each method relaxed both states at those spins, and followed each along the line through the minima, with closed shells kept unpolarised. Lower electronic states were searched for at both minima's structures, and not at the other points. The points take a looser SCF tolerance than the default, which moved a test's energy by under 0.2 meV. Where the carrier leaves its orbital on the defect, the difference of the two curves is extended as a straight line. Levels have Kumagai and Oba's correction (Phys. Rev. B 89, 195205), and count from that method's own band edges. The ions beyond the cell are added, as a second vibration that a point charge displaces, to the relaxation energies, Huang–Rhys factors, light, barriers and cross-sections. Cross-sections follow Alkauskas, Yan and Van de Walle (Phys. Rev. B 90, 075202), on each method's anharmonic curves. All take HSE06's electron–phonon coupling with the bands within 26 meV of the edge, uncorrected for the cell's charge, and a point charge's Sommerfeld factor at HSE06's harmonic mean mass. That analysis is by our own code. There is no spin–orbit coupling, dispersion term, vibrational entropy or narrowing of the gap by vibrations.", "lab_check": {"result": "This kind missed most of the marks that were set before it was compared with measurements. Only its levels passed. The figures are HSE06's, mostly for Si, Ge and GaN, and no gate oxide or silicon nitride was checked.", "levels": "Passed in HSE06 and DD-r²SCAN, and missed in the other two. 55 of 57 were found, and missed by 0.13 eV on average (10% of the gap), and by up to 0.67. DD-r²SCAN's missed by 0.13, HISS's by 0.18 and r²SCAN's by 0.28. Differences within a host missed by 0.14 eV, which is 90% of their mean size, though those over 0.2 eV had the right sign in 93% of pairs. The only three in oxides (Ga₂O₃ and ZnO) were all about 0.4 eV too shallow (34 to 71% of their depth). HSE06's gaps of GaN and AlN are 8% too narrow, and the other hybrids' 5 to 16% too wide. Oxides' gaps may be further off.", "relaxation_energies": "Missed. 20 were too large by 0.17 eV on average (53% of the measured mean), as an offset and not a factor, and the other hybrids' were larger still. In GaN about 0.07 eV of that comes from how the measured ones are defined. Changes within a host were good to 28%, and those over 0.1 eV had the right sign in 96% of pairs. Ten phonon energies were 37% too low, largely as they leave out the ions beyond the cell.", "light": "Missed. All 16 energies were too low, by 0.45 eV on average (17%; DD-r²SCAN's missed by 12% and HISS's by 11%) and by up to 1.3 in ZnO, though changes over 0.2 eV within a host all had the right sign. Ten widths in GaN were within 11% on average, but their order was unreliable.", "cross_sections": "Missed badly. 30 of 44 got a value. The 16 that release under three times their relaxation energy were off by a median factor of 10, and by up to 10⁵. The other 14 were off by a median factor of about 6,000, and by up to 10¹⁰ or more, nearly all too low, as were all 7 at attractive centres.", "barriers": "Missed. The cross-sections' own had a value for only 11, which missed by 0.02 eV on average, or as much as their size. Of the 16 classical barriers on the curves, 8 were under 0.1 eV, and the rest were 0.12 to 2.3 eV. So a high barrier or a small cross-section here doesn't show that the real capture is slow."}, "known_error": "A random sample, of 69 levels of 25 defects, was repeated in HSE06 in a cell about twice as large, at one k-point. In gaps over 2 eV the levels moved by 0.3% of the gap on average, the relaxation energies by 1.5% of their mean and the barriers by 5% of theirs. In narrower gaps those were 1.3%, 7% and 27%, the last mostly in a few cases. Cross-sections typically moved under twofold, but at worst by over 10⁵ (in Ge). By the later, fuller set of those repeats, about one in nine distances between the minima, and one in seven Huang–Rhys factors, moved by 10% or more. Searching 26 crossings in all coordinates changed their barriers by about 20% of their mean, and lowered 5 by over 0.1 eV. In a small cell, VASP's HSE06 repeated 172 sums of the two relaxation energies to 0.3% of their mean in the wider gaps, and to 0.5% in the narrower. In one more it ended in another electronic state, and was 55% higher. A barrier that rests on an extended curve is rough. Searching 61 defects again, with three times the random moves, found a lower state at 7 of their 183 stable charges (4%).", "definitions": "Q is the mass-weighted distance along the straight line from the higher charge's minimum (x = 0) to the lower's (x = 1). A charge's relaxation energy is its energy at the other's structure above its own minimum. Its phonon energy is from the cell's curvature along Q about that minimum, and its Huang–Rhys factor counts the phonons in its relaxation. A barrier on the curves is the least classical energy at which the two states meet, with the carrier at its band's edge. Tunnelling or a crossing off the line can make a real activation energy far lower, and a repulsive centre's field adds to it. Marcus's is (released − λ)²/4λ, for the mean relaxation energy λ, where the two are within twofold. A capture is inverted if it releases more than the final charge's relaxation energy. Light's energies are vertical ones, between the level and that band's edge. They're given where they lie in the gap and both charges keep the carrier on the defect, and don't show that it glows. A width is at half height, for a Gaussian. It takes one vibration along the line for all those in the cell, and so is narrower than they would give wherever soft and stiff ones both take part. A cross-section is for direct capture by many phonons alone, into one final structure, and is the coefficient over √(3kT/m), with the density-of-states mass. It leaves out capture through excited or hydrogen-like states, other vibrations, Auger capture and light, so a real one can be far larger. The carrier is taken to be in its band, though many oxides trap holes by themselves. A host's atom between the sites, with an empty site beside it, has sometimes just swung aside by about 1 Å, with its bonds whole. A small v is a vacancy.", "notes_with_values_in_HSE06_unless_they_name_another_method": ["In this host HSE06 traps a hole with no defect, about 0.35 eV from its band's edge. So a defect binds one only by as much as its level is deeper than that.", "Some of these results are doubtful; see the notes after them."], "band_gap_eV": {"HSE06": 5.62, "DD-r²SCAN": 6.33, "HISS": 6.49, "r²SCAN": 4.47}, "level_above_valence_band_eV": {"HSE06": 0.5, "DD-r²SCAN": 0.9, "HISS": 1.02, "r²SCAN": -0.12}, "distance_between_the_minima_u½Å": {"HSE06": 2.57, "DD-r²SCAN": 2.63, "HISS": 2.71, "r²SCAN": 2.0}, "longest_move_of_an_atom_Å": {"HSE06": 0.17, "DD-r²SCAN": 0.17, "HISS": 0.18, "r²SCAN": 0.12}, "part_of_each_relaxation_energy_from_ions_beyond_the_cell_eV": 0.29, "states": [{"charge": 1, "net_spin_μB": 2, "structure_in_HSE06": "One Sc lies on a 7-fold site of Hf, with 7 O at 2.08 to 2.25 Å. One Ti lies on a 7-fold site of Hf, with 7 O at 1.84 to 2.29 Å. Those two atoms are 3.98 Å apart.", "relaxation_is_a_rough_one_from_an_extended_curve_in": "HSE06, DD-r²SCAN and r²SCAN", "relaxation_energy_eV": {"HSE06": 1.02, "DD-r²SCAN": 1.17, "HISS": 1.34, "r²SCAN": 0.7}, "phonon_energy_meV": {"HSE06": 33, "DD-r²SCAN": 34, "HISS": 35, "r²SCAN": 25}, "Huang_Rhys_factor": {"HSE06": 26.0, "DD-r²SCAN": 30.0, "HISS": 34.0, "r²SCAN": 20.0}}, {"charge": 0, "net_spin_μB": 1, "structure_in_HSE06": "One Sc lies on a 7-fold site of Hf, with 7 O at 2.10 to 2.32 Å. One Ti lies on a 7-fold site of Hf, with 7 O at 1.85 to 2.35 Å. Those two atoms are 3.94 Å apart.", "relaxation_energy_eV": {"HSE06": 1.26, "DD-r²SCAN": 1.32, "HISS": 1.42, "r²SCAN": 0.88}, "phonon_energy_meV": {"HSE06": 37, "DD-r²SCAN": 37, "HISS": 38, "r²SCAN": 36}, "Huang_Rhys_factor": {"HSE06": 30.0, "DD-r²SCAN": 31.0, "HISS": 34.0, "r²SCAN": 20.0}}], "electron_capture": {"reaction": "Sc_Hf–Ti_Hf(+1) + e⁻ → Sc_Hf–Ti_Hf(0)", "centre": "attractive", "energy_released_eV": {"HSE06": 5.11, "DD-r²SCAN": 5.43, "HISS": 5.47, "r²SCAN": 4.59}, "barrier_rests_on_an_extended_curve_in": "HSE06, DD-r²SCAN, HISS and r²SCAN", "barrier_on_the_curves_eV": {"HSE06": "over 2.5", "DD-r²SCAN": "over 2.5", "HISS": "over 2.5", "r²SCAN": "over 2.5"}, "Marcus's_barrier_eV": {"HSE06": "over 2.5", "DD-r²SCAN": "over 2.5", "HISS": "over 2.5", "r²SCAN": "over 2.5"}, "emitted_light_eV": {"HSE06": 3.86, "DD-r²SCAN": 4.11, "HISS": 4.05, "r²SCAN": 3.71}, "its_width_at_0_K_eV": {"HSE06": 0.56, "DD-r²SCAN": 0.57, "HISS": 0.59, "r²SCAN": 0.53}, "doubts_on_the_cross_section": "In HSE06 the capture releases over three times its relaxation energy, where one vibration gives far too little, and other routes usually take over. An attractive centre often captures much faster through its hydrogen-like states.", "direct_multiphonon_cross_section_at_300_K_cm²": {"HSE06": "under 1e-24", "DD-r²SCAN": "under 1e-24", "HISS": "under 1e-24", "r²SCAN": "under 1e-24"}, "in_HSE06": {"coupling_eV_per_u½Å": 0.0047, "coupling_taken_at": "Sc_Hf–Ti_Hf(+1)", "Sommerfeld_factor_at_300_K": 9.2}}, "hole_capture": {"reaction": "Sc_Hf–Ti_Hf(0) + h⁺ → Sc_Hf–Ti_Hf(+1)", "centre": "neutral", "energy_released_eV": {"HSE06": 0.5, "DD-r²SCAN": 0.9, "HISS": 1.02, "r²SCAN": -0.12}, "barrier_rests_on_an_extended_curve_in": "HSE06, DD-r²SCAN and r²SCAN", "barrier_on_the_curves_eV": {"HSE06": 0.08, "DD-r²SCAN": 0.02, "HISS": 0.02}, "Marcus's_barrier_eV": {"HSE06": 0.09, "DD-r²SCAN": 0.02, "HISS": 0.02, "r²SCAN": 0.26}, "absorbed_light_that_frees_the_carrier_eV": {"HSE06": 1.76, "DD-r²SCAN": 2.22, "HISS": 2.44, "r²SCAN": 0.76}, "doubts_on_the_cross_section": "A value over 1.7e-14 cm² passes what s-wave scattering allows at 300 K, so it only shows that the capture is very fast.", "direct_multiphonon_cross_section_at_300_K_cm²": {"HSE06": 2.1e-15, "DD-r²SCAN": 2e-14, "HISS": 1.7e-14, "r²SCAN": 1e-18}, "its_range_among_the_hybrids_in_decades": 1.0, "in_HSE06": {"coupling_eV_per_u½Å": 0.042, "coupling_taken_at": "Sc_Hf–Ti_Hf(+1)", "Sommerfeld_factor_at_300_K": 1.0, "coefficient_at_300_K_cm³_per_s": 1.6e-08, "cross_section_cm²": {"150 K": 1.3e-15, "450 K": 2.8e-15}, "its_activation_energy_near_300_K_eV": 0.02}}, "agreement_between_methods": {"the_level_lies": {"in the gap's lower half": "HSE06, DD-r²SCAN and HISS", "outside the gap": "r²SCAN"}, "the_lower_barrier_on_the_curves_is": {"the hole's": "HSE06, DD-r²SCAN, HISS and r²SCAN"}, "the_electron's_capture_is": {"inverted": "HSE06, DD-r²SCAN, HISS and r²SCAN"}, "the_hole's_capture_is": {"not inverted": "HSE06, DD-r²SCAN, HISS and r²SCAN"}, "range_of_λ_among_the_hybrids_as_percent_of_its_mean": 19}, "atoms_in_HSE06": {"orbital_that_takes_the_carrier": "By Löwdin's projections at x = 0.5 and one k-point, which can make like atoms differ, it has 62% on O12 (mostly p) and 10% on O13 (mostly p), and 5% on the half of the atoms that is furthest from the defect.", "bonds_and_near_distances_that_change_most_Å_from_+1_to_0": ["Zr1–O12 2.154 → 2.004", "Zr2–O12 2.273 → 2.132", "O14–Zr1 2.138 → 2.270", "O13–Zr3 2.266 → 2.163", "O12–Sc1 2.246 → 2.148", "O11–Sc1 2.222 → 2.318"], "columns": "atom | place at x = 0, in Å from the defect's middle | move to x = 1, in Å | moments at x = 0 and 1, in μB | Bader charges likewise", "nearest_atoms": ["Sc1 | 1.35 1.46 -0.06 | 0.01 -0.05 0.10 | 0.01 0.00 | 2.18 2.18", "Ti1 | -1.35 -1.46 0.06 | 0.01 0.01 0.03 | -0.02 -0.02 | 2.43 2.43", "O1 | -2.02 0.08 -0.70 | -0.01 0.00 0.00 | 0.15 0.15 | -1.20 -1.21", "O2 | -2.65 -2.35 1.20 | 0.00 -0.01 -0.01 | 0.00 0.00 | -1.33 -1.33", "O3 | -0.36 -2.65 -1.23 | -0.01 0.00 0.00 | 0.00 0.00 | -1.34 -1.35", "O4 | -0.79 -0.46 1.75 | -0.05 0.01 0.00 | 0.03 0.00 | -1.30 -1.31", "O5 | 2.40 2.73 -1.31 | -0.01 -0.02 0.02 | 0.00 0.00 | -1.38 -1.39", "O6 | -0.05 2.28 1.28 | -0.04 0.04 -0.01 | 0.02 0.00 | -1.37 -1.38", "O7 | 2.95 0.25 -0.78 | 0.03 0.00 0.00 | 0.06 0.03 | -1.35 -1.36", "O8 | 0.34 -0.33 -0.71 | 0.00 -0.01 0.01 | 0.74 0.75 | -0.86 -0.86", "O9 | 2.58 2.66 1.26 | -0.01 0.03 0.01 | 0.00 0.00 | -1.38 -1.38", "O10 | -0.11 -2.80 1.25 | 0.04 0.07 0.00 | 0.00 0.00 | -1.35 -1.36", "O11 | -0.28 2.32 -1.30 | -0.01 -0.01 0.00 | 0.01 0.01 | -1.38 -1.38", "O12 | 1.85 0.25 1.77 | -0.01 0.05 0.06 | 0.77 0.01 | -0.86 -1.36", "Zr1 | 0.90 -1.52 2.55 | 0.07 0.15 -0.03 | 0.00 0.00 | 2.74 2.73", "Zr2 | 3.66 1.37 2.56 | -0.07 -0.08 -0.04 | 0.00 0.00 | 2.73 2.74", "O13 | 4.36 -0.35 1.76 | 0.11 -0.03 0.01 | 0.09 0.00 | -1.33 -1.37", "O14 | -0.29 -2.77 3.81 | 0.01 0.02 0.00 | 0.00 0.00 | -1.38 -1.39", "Zr3 | 6.22 -1.39 2.52 | 0.01 0.01 -0.01 | 0.00 0.00 | 2.74 2.74"]}, "curves_in_HSE06": {"columns": "x | Q in u½Å | the cell's energy in eV above its own minimum, of Sc_Hf–Ti_Hf(+1) | of Sc_Hf–Ti_Hf(0). Brackets mark a point that the curve leaves out, as one charge's electrons are changing their state there or before it, and a dash one that wasn't obtained.", "points": ["-1.73 | -4.46 | 2.600 | –", "-1.27 | -3.27 | 1.400 | –", "-0.83 | -2.15 | 0.602 | –", "-0.41 | -1.06 | 0.146 | (1.669)", "0.00 | 0.00 | 0.000 | 0.970", "0.25 | 0.64 | 0.052 | 0.558", "0.50 | 1.29 | 0.203 | 0.253", "0.75 | 1.93 | 0.429 | 0.065", "1.00 | 2.57 | (0.604) | 0.000", "1.37 | 3.53 | (0.739) | 0.150", "1.74 | 4.47 | (1.175) | 0.614", "2.10 | 5.40 | (1.948) | 1.415", "2.46 | 6.34 | (3.119) | 2.619"]}, "host_crystal": {"primitive_cell_Å": ["0.0000 5.0511 0.0000", "-0.0077 0.0000 5.0781", "5.2654 0.0000 -0.0080"], "supercell_matrix": [[-2, 1, -1], [1, -2, -1], [-1, -2, 1]], "nearest_image_Å": 12.5, "means_over_directions_in_r²SCAN": {"optical_permittivity": 4.88, "static_permittivity": 23.6, "mean_longitudinal_optical_phonon_meV": 83}, "masses_of_one_band_and_valley_in_HSE06": {"electron": {"density_of_states": 1.8, "harmonic_mean": 1.8}, "hole": {"density_of_states": 2.5, "harmonic_mean": 1.7}}}, "notes_on_the_results": {"notes_with_values_in_HSE06_unless_they_name_another_method": ["The search for starts, in HSE06 or r²SCAN, met a state well under its own lowest Sc_Hf–Ti_Hf(+1), at this charge or another, in which the host had rearranged further or another defect had formed. That state wasn't taken as a start.", "The search for starts, in HSE06 or r²SCAN, met a state well under its own lowest Sc_Hf–Ti_Hf(0), at this charge or another, in which the host had rearranged further or another defect had formed. That state wasn't taken as a start.", "In r²SCAN the level lies outside the gap, so one of the two charges would give up its carrier to a band.", "With no defect, this host traps two holes in HSE06 as an O–O bond, and this level is little deeper than that, if at all. "]}, "run_times": ["HSE06 relaxation and search for lower electronic states in our DFT code, 3 runs (144 atoms): 40 to 49 s each on one H100.", "HSE06 in our DFT code: both charges' relaxations, the points of both curves, and the searches for lower electronic states (144 atoms): 293 s on one H100.", "HSE06 relaxation of the perfect supercell, and band edges in the primitive cell, in our DFT code (144 atoms): 24 s on one H200.", "HSE06 electron–phonon couplings with the band edges in our DFT code (144 atoms): 110 s on one H100.", "DD-r²SCAN in our DFT code: both charges' relaxations, the points of both curves, and the searches for lower electronic states (144 atoms): 435 s on one H100.", "DD-r²SCAN relaxation of the perfect supercell, and band edges in the primitive cell, in our DFT code (144 atoms): 24 s on one H200.", "HISS in our DFT code: both charges' relaxations, the points of both curves, and the searches for lower electronic states (144 atoms): 434 s on one H100.", "HISS relaxation of the perfect supercell, and band edges in the primitive cell, in our DFT code (144 atoms): 34 s on one H200.", "r²SCAN in our DFT code: both charges' relaxations, the points of both curves, and the searches for lower electronic states (144 atoms): 1,151 s on 32 vCPUs (Intel Xeon 6975P-C).", "r²SCAN relaxation of the perfect supercell, and band edges in the primitive cell, in our DFT code (144 atoms): 17 s on 32 vCPUs (AMD EPYC)."]}